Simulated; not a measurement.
{"material": "monolayer MoSSe (Se side down) on NbSe₂", "family": "contacts to monolayer semiconductors", "design": {"channel": "Se-down-MoSSe", "contact": "NbSe2", "face": null}, "system": "monolayer MoSSe (Se side down) on NbSe₂", "channel": "MoSSe (Se side down)", "contact": "NbSe₂", "contact_structure": "2H", "contact_face": "(0001)", "method": "One unstrained sheet on a slab of the contact, relaxed in r²SCAN+rVV10 by our DFT code, with 0.1 eV of Gaussian smearing, from a structure that the learned potential PET-MAD had chosen and relaxed. The free sheet's HSE06 band edges, with spin–orbit shifts from r²SCAN in VASP, are placed by the electrostatic potential at the sheet's innermost atoms. The values are the cells' weighted mean.", "check_against_measurements": {"summary": "Against published spectra of 18 monolayers on clean conductors (such as those of Bruix et al.), hole barriers were 0.20 eV off (root mean square, and 0.64 at worst), and the change from one channel to another 0.13 eV off, while three monolayer transistors' electron barriers (Xing et al. and Liu et al.) were 0.16 to 0.63 eV under the calculated ones. The change from one contact to another is much less sure: in those spectra it was 0.23 eV off, no better than predicting no change (0.20), and in devices, mostly of thicker flakes that were calculated as one sheet, it was 0.34 eV off against 0.42, a gain that rests on one laboratory's series, with only 5 of 14 large calculated changes measured at half their size or more. One more measured contact gave no result, as its relaxation didn't settle. A later comparison, with one spectrum each of MoSSe, WSSe, PtTe₂, phosphorene, arsenene and PbI₂ (such as that of Sakano et al.), was worse: their hole barriers were 0.38 eV off (0.73 for phosphorene), and a change of channel 0.41 eV, against 0.73 for predicting none. Beyond those, only the dichalcogenides of Mo and W, PtSe₂, InSe and GaSe were compared. The other properties, the metallic compounds and most of the other contacts weren't.", "properties": {"electron barrier": {"bar": "missed, with an error of 0.23 eV in a change of contact in spectra, against 0.20 for predicting no change, though it met the bar in devices and, over all the spectra, for a change of channel", "least_change_taken_as_resolved": "0.45 eV"}, "hole barrier": {"bar": "missed, with an error of 0.23 eV in a change of contact in spectra, against 0.20 for predicting no change, though it met the bar in devices and, over all the spectra, for a change of channel", "least_change_taken_as_resolved": "0.45 eV"}}, "failed": {"a barrier's change between two contacts, against spectra": "an error in a change of 0.23 eV, against a bar of 0.40 and 0.20 for predicting no change, though it beat that against devices"}}, "limits": "This is an ideal, clean and static contact to an undoped sheet, unlike a metal that is evaporated straight onto one. The free sheet's edges are moved rigidly, which leaves out the contact's screening of the gap and the mixing of their states. Barriers read from transistors can be far lower. Only pure Fe, Co and Ni have spin, and no charge density wave is looked for, though a contact's free top layer can relax into one. The sheet can shift one thin slab's work function by up to about 0.3 eV.", "notes": ["its edges are moved with the potential at its middle, so once carriers enter a band that lies on one side, the barriers can be off by about 0.3 eV"], "definitions": "The electron barrier is the sheet's conduction edge less the Fermi level, and the hole barrier the Fermi level less its valence edge. The spacing is between the two facing planes of atoms. The work of separation parts the two without letting either relax.", "free_sheet": {"structure": "Janus 2H", "lattice_A": [3.237, 3.237], "ionisation_energy_eV": 5.588, "electron_affinity_eV": 3.641}, "values": {"electron_barrier_eV": 1.734, "hole_barrier_eV": 0.213, "work_function_of_slab_underside_eV": 5.755, "vacuum_level_change_on_adding_sheet_eV": 0.359, "rigid_work_of_separation_J_per_m2": 0.31, "spacing_between_outer_planes_A": 3.421}, "cells": [{"contact_thickness": "2 layers", "contact_strains": [0.0375, -0.0395], "area_A2": 145.16, "weight": 1, "values": {"electron_barrier_eV": 1.734, "hole_barrier_eV": 0.213, "work_function_of_slab_underside_eV": 5.755, "vacuum_level_change_on_adding_sheet_eV": 0.359, "rigid_work_of_separation_J_per_m2": 0.31, "spacing_between_outer_planes_A": 3.421}, "largest_force_eV_per_A": 0.016, "structure_from_learned_potential": {"cell_A": [[-3.237, 11.212, 0.0], [-12.947, 0.0, 0.0], [0.0, 0.0, 30.52]], "symbols": ["Mo", "S", "Se", "Mo", "S", "Se", "Mo", "S", "Se", "Mo", "S", "Se", "Mo", "S", "Se", "Mo", "S", "Se", "Mo", "S", "Se", "Mo", "S", "Se", "Mo", "S", "Se", "Mo", "S", "Se", "Mo", "S", "Se", "Mo", "S", "Se", "Mo", "S", "Se", "Mo", "S", "Se", "Mo", "S", "Se", "Mo", "S", "Se", "Se", "Se", "Se", "Se", "Se", "Se", "Se", "Se", "Se", "Se", "Se", "Se", "Se", "Se", "Nb", "Nb", "Nb", "Nb", "Nb", "Nb", "Nb", "Nb", "Nb", "Nb", "Nb", "Nb", "Nb", "Nb", "Se", "Se", "Se", "Se", "Se", "Se", "Se", "Se", "Se", "Se", "Se", "Se", "Se", "Se", "Se", "Se", "Se", "Se", "Se", "Se", "Se", "Se", "Se", "Se", "Se", "Se", "Se", "Se", "Nb", "Nb", "Nb", "Nb", "Nb", "Nb", "Nb", "Nb", "Nb", "Nb", "Nb", "Nb", "Nb", "Nb", "Se", "Se", "Se", "Se", "Se", "Se", "Se", "Se", "Se", "Se", "Se", "Se", "Se", "Se"], "positions_A": [[-15.254, 7.147, 21.97], [-15.262, 9.012, 23.502], [-15.258, 9.019, 20.286], [-16.878, 9.949, 21.973], [-16.883, 11.813, 23.511], [-16.879, 11.829, 20.3], [-18.497, 12.757, 21.982], [-18.497, 14.626, 23.51], [-18.483, 14.628, 20.298], [-20.11, 15.556, 21.973], [-20.11, 17.425, 23.498], [-20.104, 17.421, 20.283], [-12.012, 7.148, 21.981], [-12.019, 9.016, 23.507], [-12.015, 9.014, 20.292], [-13.64, 9.945, 21.978], [-13.642, 11.81, 23.514], [-13.647, 11.818, 20.303], [-15.261, 12.751, 21.991], [-15.258, 14.622, 23.52], [-15.251, 14.623, 20.314], [-16.872, 15.562, 21.987], [-16.875, 17.432, 23.508], [-16.859, 17.427, 20.294], [-8.774, 7.144, 21.979], [-8.779, 9.014, 23.505], [-8.779, 9.012, 20.29], [-10.399, 9.946, 21.977], [-10.399, 11.812, 23.51], [-10.406, 11.813, 20.294], [-12.022, 12.743, 21.987], [-12.014, 14.614, 23.516], [-12.022, 14.608, 20.307], [-13.633, 15.552, 21.994], [-13.631, 17.428, 23.513], [-13.625, 17.417, 20.304], [-5.543, 7.143, 21.967], [-5.548, 9.01, 23.499], [-5.549, 9.016, 20.285], [-7.164, 9.95, 21.973], [-7.168, 11.816, 23.507], [-7.164, 11.823, 20.291], [-8.784, 12.748, 21.977], [-8.78, 14.618, 23.505], [-8.781, 14.613, 20.291], [-10.398, 15.547, 21.979], [-10.393, 17.42, 23.503], [-10.398, 17.411, 20.29], [-0.063, 0.017, 16.779], [-2.621, 2.41, 16.785], [-6.091, 1.625, 16.788], [-9.548, 0.831, 16.772], [-1.702, 5.617, 16.792], [-5.172, 4.829, 16.801], [-8.641, 4.039, 16.773], [-12.102, 3.22, 16.761], [-4.236, 8.031, 16.802], [-7.721, 7.238, 16.79], [-11.19, 6.43, 16.774], [-6.783, 10.429, 16.791], [-10.256, 9.637, 16.783], [-13.713, 8.831, 16.789], [-0.652, 1.9, 15.11], [-3.198, 4.309, 15.131], [-6.655, 3.515, 15.124], [-10.122, 2.712, 15.104], [-2.267, 7.513, 15.132], [-5.734, 6.718, 15.137], [-9.205, 5.925, 15.113], [-12.679, 5.117, 15.11], [-4.808, 9.912, 15.128], [-8.278, 9.122, 15.121], [-11.747, 8.322, 15.114], [-4.117, 1.104, 15.122], [-7.577, 0.31, 15.113], [-14.28, 10.715, 15.114], [-0.084, 0.015, 13.456], [-2.633, 2.427, 13.461], [-6.09, 1.631, 13.457], [-9.558, 0.824, 13.449], [-1.715, 5.63, 13.462], [-5.17, 4.835, 13.468], [-8.632, 4.035, 13.454], [-12.111, 3.227, 13.45], [-4.245, 8.029, 13.469], [-7.706, 7.236, 13.462], [-11.185, 6.434, 13.452], [-6.784, 10.434, 13.461], [-10.253, 9.636, 13.453], [-13.728, 8.828, 13.457], [-2.004, 0.534, 10.33], [-4.547, 2.936, 10.33], [-8.015, 2.136, 10.33], [-11.482, 1.335, 10.33], [-3.622, 6.14, 10.33], [-7.09, 5.339, 10.33], [-10.558, 4.538, 10.33], [-14.026, 3.737, 10.33], [-6.165, 8.543, 10.33], [-9.633, 7.742, 10.33], [-13.101, 6.941, 10.33], [-8.708, 10.945, 10.33], [-12.176, 10.144, 10.33], [-15.644, 9.343, 10.33], [-0.539, 1.869, 8.672], [-3.082, 4.271, 8.672], [-6.55, 3.47, 8.672], [-10.018, 2.67, 8.672], [-2.158, 7.475, 8.672], [-5.626, 6.674, 8.672], [-9.094, 5.873, 8.672], [-12.561, 5.072, 8.672], [-4.701, 9.877, 8.672], [-8.169, 9.076, 8.672], [-11.637, 8.276, 8.672], [-4.007, 1.068, 8.672], [-7.475, 0.267, 8.672], [-14.18, 10.678, 8.672], [-2.004, 0.534, 7.0], [-4.547, 2.936, 7.0], [-8.015, 2.136, 7.0], [-11.482, 1.335, 7.0], [-3.622, 6.14, 7.0], [-7.09, 5.339, 7.0], [-10.558, 4.538, 7.0], [-14.026, 3.737, 7.0], [-6.165, 8.543, 7.0], [-9.633, 7.742, 7.0], [-13.101, 6.941, 7.0], [-8.708, 10.945, 7.0], [-12.176, 10.144, 7.0], [-15.644, 9.343, 7.0]]}, "structure_after_dft": {"cell_A": [[-3.237, 11.212, 0.0], [-12.947, 0.0, 0.0], [0.0, 0.0, 30.52]], "symbols": ["Mo", "S", "Se", "Mo", "S", "Se", "Mo", "S", "Se", "Mo", "S", "Se", "Mo", "S", "Se", "Mo", "S", "Se", "Mo", "S", "Se", "Mo", "S", "Se", "Mo", "S", "Se", "Mo", "S", "Se", "Mo", "S", "Se", "Mo", "S", "Se", "Mo", "S", "Se", "Mo", "S", "Se", "Mo", "S", "Se", "Mo", "S", "Se", "Se", "Se", "Se", "Se", "Se", "Se", "Se", "Se", "Se", "Se", "Se", "Se", "Se", "Se", "Nb", "Nb", "Nb", "Nb", "Nb", "Nb", "Nb", "Nb", "Nb", "Nb", "Nb", "Nb", "Nb", "Nb", "Se", "Se", "Se", "Se", "Se", "Se", "Se", "Se", "Se", "Se", "Se", "Se", "Se", "Se", "Se", "Se", "Se", "Se", "Se", "Se", "Se", "Se", "Se", "Se", "Se", "Se", "Se", "Se", "Nb", "Nb", "Nb", "Nb", "Nb", "Nb", "Nb", "Nb", "Nb", "Nb", "Nb", "Nb", "Nb", "Nb", "Se", "Se", "Se", "Se", "Se", "Se", "Se", "Se", "Se", "Se", "Se", "Se", "Se", "Se"], "positions_A": [[-15.251, 7.144, 21.892], [-15.259, 9.009, 23.418], [-15.257, 9.016, 20.203], [-16.876, 9.948, 21.896], [-16.883, 11.811, 23.432], [-16.878, 11.831, 20.224], [-18.496, 12.758, 21.909], [-18.496, 14.626, 23.432], [-18.481, 14.63, 20.221], [-20.109, 15.556, 21.898], [-20.108, 17.427, 23.415], [-20.102, 17.419, 20.196], [-12.007, 7.144, 21.905], [-12.012, 9.012, 23.422], [-12.012, 9.007, 20.205], [-13.636, 9.94, 21.9], [-13.638, 11.802, 23.435], [-13.648, 11.814, 20.226], [-15.258, 12.749, 21.922], [-15.254, 14.62, 23.446], [-15.248, 14.62, 20.24], [-16.868, 15.559, 21.917], [-16.87, 17.433, 23.428], [-16.856, 17.421, 20.214], [-8.769, 7.143, 21.899], [-8.773, 9.013, 23.416], [-8.776, 9.01, 20.198], [-10.395, 9.942, 21.895], [-10.395, 11.805, 23.425], [-10.408, 11.811, 20.207], [-12.02, 12.738, 21.913], [-12.008, 14.61, 23.438], [-12.022, 14.603, 20.232], [-13.629, 15.549, 21.924], [-13.622, 17.428, 23.432], [-13.622, 17.409, 20.223], [-5.539, 7.144, 21.886], [-5.546, 9.01, 23.412], [-5.545, 9.018, 20.196], [-7.161, 9.95, 21.89], [-7.168, 11.813, 23.422], [-7.164, 11.828, 20.207], [-8.785, 12.748, 21.899], [-8.777, 14.616, 23.424], [-8.782, 14.614, 20.207], [-10.395, 15.546, 21.904], [-10.387, 17.422, 23.419], [-10.395, 17.408, 20.205], [-0.074, 0.058, 16.796], [-2.655, 2.471, 16.805], [-6.072, 1.668, 16.809], [-9.569, 0.871, 16.787], [-1.752, 5.678, 16.784], [-5.232, 4.896, 16.766], [-8.667, 4.111, 16.799], [-12.133, 3.268, 16.707], [-4.248, 8.085, 16.793], [-7.789, 7.309, 16.792], [-11.226, 6.504, 16.78], [-6.787, 10.48, 16.854], [-10.286, 9.691, 16.754], [-13.738, 8.896, 16.861], [-0.73, 1.88, 15.115], [-3.222, 4.329, 15.136], [-6.755, 3.492, 15.134], [-10.062, 2.735, 15.112], [-2.225, 7.636, 15.141], [-5.8, 6.845, 15.15], [-9.252, 5.962, 15.119], [-12.72, 5.224, 15.113], [-4.866, 10.011, 15.138], [-8.242, 9.247, 15.128], [-11.854, 8.388, 15.12], [-4.086, 1.1, 15.127], [-7.595, 0.429, 15.121], [-14.302, 10.719, 15.125], [-0.088, 0.053, 13.451], [-2.662, 2.487, 13.45], [-6.072, 1.675, 13.454], [-9.578, 0.86, 13.45], [-1.761, 5.687, 13.482], [-5.23, 4.901, 13.522], [-8.654, 4.106, 13.44], [-12.135, 3.271, 13.505], [-4.254, 8.08, 13.5], [-7.764, 7.301, 13.476], [-11.211, 6.502, 13.456], [-6.779, 10.48, 13.415], [-10.277, 9.686, 13.502], [-13.754, 8.889, 13.404], [-2.004, 0.534, 10.422], [-4.547, 2.936, 10.422], [-8.015, 2.136, 10.422], [-11.482, 1.335, 10.422], [-3.622, 6.14, 10.422], [-7.09, 5.339, 10.422], [-10.558, 4.538, 10.422], [-14.026, 3.737, 10.422], [-6.165, 8.543, 10.422], [-9.633, 7.742, 10.422], [-13.101, 6.941, 10.422], [-8.708, 10.945, 10.422], [-12.176, 10.144, 10.422], [-15.644, 9.343, 10.422], [-0.539, 1.869, 8.763], [-3.082, 4.271, 8.763], [-6.55, 3.47, 8.763], [-10.018, 2.67, 8.763], [-2.158, 7.475, 8.763], [-5.626, 6.674, 8.763], [-9.094, 5.873, 8.763], [-12.561, 5.072, 8.763], [-4.701, 9.877, 8.763], [-8.169, 9.076, 8.763], [-11.637, 8.276, 8.763], [-4.007, 1.068, 8.763], [-7.475, 0.267, 8.763], [-14.18, 10.678, 8.763], [-2.004, 0.534, 7.088], [-4.547, 2.936, 7.088], [-8.015, 2.136, 7.088], [-11.482, 1.335, 7.088], [-3.622, 6.14, 7.088], [-7.09, 5.339, 7.088], [-10.558, 4.538, 7.088], [-14.026, 3.737, 7.088], [-6.165, 8.543, 7.088], [-9.633, 7.742, 7.088], [-13.101, 6.941, 7.088], [-8.708, 10.945, 7.088], [-12.176, 10.144, 7.088], [-15.644, 9.343, 7.088]]}}], "notes_on_the_results": {"notes": ["the contact's top layer has distorted, by up to 0.10 Å, as in a charge density wave that fits this cell or by the sheet's pull, while the slab's bottom was held flat, so the barriers and the step in the vacuum level include any change that this makes in the contact", "the sheet is polar, so its ionisation energy and affinity are those of the side that faces the contact; on the free sheet's far side the vacuum level differs from that side's by +0.74 eV, in r²SCAN"]}, "run_times": ["starting structure from the learned potential PET-MAD (132 atoms): 63 s on 16 vCPUs (AMD EPYC).", "r²SCAN+rVV10 relaxation in our DFT code (132 atoms): 2,490 s on 60 vCPUs (AMD EPYC).", "r²SCAN+rVV10 single point in our DFT code (132 atoms): 248 s on 60 vCPUs (Intel Xeon).", "r²SCAN+rVV10 single points on the whole and its two parts in our DFT code (132 atoms): 639 s on 60 vCPUs (AMD EPYC)."]}